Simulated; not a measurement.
{"formula": "Sc2Ni3Zn", "space_group": "P6_3/mmc", "property": "Bader charges", "method": {"name": "r²SCAN, with Bader's analysis of the density", "program": "our DFT code", "known_error": "In our tests on over 100 crystals, our DFT code's and VASP's mean charges of an element differed by 0.01 e in the median, and by about 0.3 e at most, in perchlorates, where our DFT code's match a calculation with all the electrons."}, "notes": ["A Bader charge is not an oxidation state: in a salt it's usually smaller, and in an alloy it also counts how the atoms share the space.", "Our own script averages the atoms' charges, and gives any maximum of the density on a bond between two like atoms of a non-metal or metalloid to those atoms.", "Electrons between the atoms, as in an electride, count as an atom's unless the density has a maximum there."], "values": {"mean_charges_e": {"Sc": 1.49, "Ni": -0.86, "Zn": -0.39}, "mean_basin_volumes_Å3": {"Sc": 11.1, "Ni": 15.9, "Zn": 14.7}}, "structure": {"cell": {"a": 4.997, "c": 7.797}, "sites": [["Sc", "4f", "1/3", "2/3", 0.0608], ["Ni", "6h", 0.8296, 0.6592, 0.25], ["Zn", "2a", 0, 0, 0]], "relaxed_in": "r²SCAN", "starting_structure": "a calculated one from the Alexandria database"}, "ground_state": {"method": "r²SCAN", "program": "our DFT code", "energy_above_hull_meV_per_atom": 1, "magnetic_order": "none"}, "run_times": {"this_property": ["Our DFT code, r²SCAN single point with Bader charges (12 atoms, 700 k-points): 30 s on 4 vCPUs (AMD EPYC)."]}}